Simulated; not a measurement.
{"formula": "TlV2Cl6", "space_group": "C2/m", "property": "orbital make-up of the electronic states", "method": {"name": "r²SCAN+U+rVV10 (U = 1 eV on V), with Löwdin's projections of the states", "program": "our DFT code", "known_error": "In our tests on eleven compounds of Cr to Ni, VASP's U, which acts on other orbitals than our DFT code's, gave the d states 1 to 9 points more of the valence edge, in one made the lowest empty state another band's, and moved the d states' centre up by up to 0.4 eV and the anion's p down by up to 0.6 in the five where those were compared, while another choice of orbitals often changes a share by 10 to 60% of itself."}, "notes": ["Our DFT code projects the states on free atoms' orbitals, made orthogonal by Löwdin's method, and our own script averages over energy, so counts and shares are approximate.", "A shell's centre is the mean energy of the middle 80% of its filled states, over all its element's atoms, and its marks are the means around their 10% and 90% points. Its count includes its share of the bonds, so a formally empty shell has one too.", "Energies are from the Fermi level, and states are counted down to −17 eV. A shell may have gaps between its marks, so its centre is a mean and needn't be a level. Weight in a distant band can pull a mark far out, and the centre too.", "The U lowers the filled states of the shell that it acts on and raises the empty ones, so these figures depend on its size.", "Densities of states are of both spins, and are converged to about 5%, except beside narrow peaks and in dips. Those at the Fermi level are averaged over about 0.1 eV, so beside a steep edge they take in its tail.", "The rest of the states lies in shells that aren't named, such as most elements' outer s, or in no orbital, as between the atoms. Most metals' empty p shells aren't projected on, so their neighbours' counts and shares take in part of that weight.", "These states are calculated without spin–orbit coupling, which would split Tl 6p.", "The remaining notes are on the crystal's structure and ground state.", "r²SCAN+U+rVV10 can choose the wrong magnetic order, or give one to a crystal that really has none.", "With a U, an order of the d orbitals can distort a crystal far more than it really does."], "caution": "The crystal's structure or ground state is in some doubt; see the notes after the results.", "values": {"filled_shells": {"Tl 6s": {"electrons_per_atom": 2.0, "centre_eV": -4.24, "lower_mark_eV": -6.1, "upper_mark_eV": -1.9}, "Tl 6p": {"electrons_per_atom": 0.7, "centre_eV": null, "lower_mark_eV": null, "upper_mark_eV": -2.7}, "V 3d": {"electrons_per_atom": 3.5, "centre_eV": -1.95, "lower_mark_eV": -5.2, "upper_mark_eV": -0.3}, "Cl 3p": {"electrons_per_atom": 5.5, "centre_eV": -3.75, "lower_mark_eV": -5.2, "upper_mark_eV": -2.5}}, "states_at_the_fermi_level_per_eV_per_atom": 0.37, "mean_states_per_eV_per_atom_in_ranges_from_the_fermi_level": {"−1.5 to 0 eV": 0.37, "−0.3 to 0 eV": 0.34, "0 to 0.3 eV": 0.37, "0 to 1.5 eV": 0.075}, "shares_at_the_fermi_level_percent": {"V 3d": 82, "Cl 3p": 15, "Tl 6p": 1, "the rest": 1}, "states_at_the_fermi_level_per_eV_per_atom_of_its_element": {"Tl 6s": 0.014, "Tl 6p": 0.036, "V 3d": 1.37, "Cl 3p": 0.084}}, "structure": {"cell": {"a": 6.335, "b": 10.958, "c": 6.906, "beta": 90.67}, "sites": [["Tl", "2a", 0, 0, 0], ["V", "4h", 0, 0.3329, 0.5], ["Cl", "4i", 0.3771, 0, 0.2961], ["Cl", "8j", 0.1862, 0.1847, 0.6997]], "relaxed_in": "r²SCAN+U+rVV10 (U = 1 eV on V)", "starting_structure": "a calculated one from the Alexandria database"}, "ground_state": {"method": "r²SCAN+U+rVV10", "program": "our DFT code", "energy_above_hull_meV_per_atom": 28, "magnetic_order": "ferromagnetic", "kind_of_order_is_decided_in_this_method": false}, "notes_on_the_results": {"notes": ["Part of Tl 6p lies far down, among the s bands, which pull its lower mark down to −16.1 eV, and can pull its centre too, which comes out at −6.86 eV, so neither is given as a value.", "Within 1.5 eV of the Fermi level the density of states, per eV and atom and averaged over about 0.1 eV, is highest (0.85) at −0.70 eV. It stays above half of that from −1.13 to −0.58 eV. Within 1.5 eV of the Fermi level it is lowest (0.000) at +1.35 eV.", "The remaining notes are on the crystal's structure and ground state.", "The crystal's relaxation began in space group P-31m with 9 atoms in the primitive cell, and didn't keep that symmetry.", "The magnetic order is undecided, since the lowest states are too close to rank with confidence.", "The electrons with a U may settle in several states, and this is the lowest that a search found in this cell.", "The crystal comes out as a metal with its U, which suits insulators: a U favours moments, and an order of charges or orbitals that would open a gap can be missed."]}, "run_times": {"this_property": ["Our DFT code, r²SCAN+U+rVV10 single point with density of states (9 atoms, 245 k-points, 1,440-point k-mesh for the density of states, spin-polarised): 52 s on 16 vCPUs (AMD EPYC)."]}}